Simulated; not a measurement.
{"formula": "Cu2MnSnSeS3", "space_group": "Cm", "property": "altermagnetism and spin splitting", "method": {"name": "r²SCAN", "program": "dft", "known_error": "Its classing of a given order agreed with a second analysis for all 137 antiferromagnets in our tests, so it is as sure as the calculated order and structure."}, "notes": ["These values belong to the calculated collinear order, which may well not be the real one, and another order would have others.", "In the calculated order, spins are opposed in half of the Mn–Mn pairs at 5.55 Å and in half at 6.74 Å. The real crystal's pattern can be another.", "The values leave out spin–orbit coupling.", "The remaining notes are on the crystal's structure and ground state.", "r²SCAN can choose the wrong magnetic order, or give one to a crystal that really has none."], "caution": "The crystal's structure or ground state is in some doubt; see the notes after the results.", "values": {"is_altermagnet": false, "largest_spin_moment_within_a_sphere_μB": 4.16}, "structure": {"cell": {"a": 7.853, "b": 7.848, "c": 6.73, "beta": 125.52}, "sites": [["Cu", "4b", 0, 0.2354, 0], ["Mn", "2a", 0.4947, 0, 0.4724], ["Sn", "2a", 0.9895, 0, 0.4861], ["Se", "2a", 0.3872, 0, 0.7625], ["S", "2a", 0.8722, 0, 0.7526], ["S", "4b", 0.3579, 0.2505, 0.2166]], "relaxed_in": "r²SCAN", "starting_structure": "a calculated one from the Open Quantum Materials Database"}, "ground_state": {"method": "r²SCAN", "program": "dft", "energy_above_hull_meV_per_atom": 20, "magnetic_order": "antiferromagnetic"}, "notes_on_the_results": {"notes": ["It isn't an altermagnet, since a translation takes one spin's atoms to the other's, which makes the two spins' bands the same at every k-point. None of the orders that were searched is one.", "The remaining notes are on the crystal's structure and ground state.", "Without a U, the gap in r²SCAN of a compound with moments on an open d shell can be several times too narrow."]}}